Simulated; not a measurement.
{"property": "formation energy and charge levels of a defect in a 2D semiconductor or insulator", "host": "monolayer WSe₂ (2H)", "formula": "WSe2", "defect": "an adatom of Sb", "symbol": "Sb_ad", "series": ["Adatoms on monolayer WSe₂, with what is put in changing", "Monolayers with Sb as an adatom, with the host changing", "Sb_ad in monolayer WSe₂, with the biaxial strain changing"], "method": "Plane-wave PAW DFT in our DFT code, on a free-standing monolayer that repeats only in its plane, with no symmetry and no vibrations. r²SCAN+rVV10 made 113 rough relaxations in a cell of 48 sites at one k-point, from different sites, remade bonds, random moves and net spins, and from the lowest neutral shapes among 120 relaxations in the learned potential PET-MAD and in another. r²SCAN+rVV10 relaxed the lowest few at each charge in the main cell of 108 sites at Γ, and HSE06, which has no dispersion here, relaxed the lowest few of those, and each charge's shape at the next. r²SCAN+rVV10 also tried HSE06's lowest. rev-vdW-DF2 relaxed only r²SCAN+rVV10's lowest, or failing that HSE06's. Each of these three functionals has its own lattice, which is held. Forces were brought under 0.025 eV/Å. The charges from −2 to +2 were tried. The screened hybrid is a single point on HSE06's structure. It is r²SCAN with a share of exact exchange that follows the sheet's calculated screening, from 6% at short range to 100% at long range. Spin–orbit coupling is only in the values that name it, which are single points with any moment along the normal. Each listed charge's lowest state in the main cell was tested by our DFT code's search for lower electronic states. A charged cell is corrected to a lone defect by our own form of the dielectric-slab correction (after Komsa and others, Phys. Rev. X 4, 031044), with r²SCAN+rVV10's static polarisabilities and the far atoms' potentials.", "lab_check_and_known_error": "This kind missed its lab check for levels, sites and ionisation energies, and passed it for the type of doping. The levels were measured by tunnelling in Mo and W dichalcogenides on substrates, while these sheets are free, and are themselves uncertain by 0.1 to 0.35 eV. With spin–orbit shifts added, HSE06's one-electron levels missed 21 measured depths by 0.30 eV on average (14% of the gap, against a mark of 10%), mostly by being shallower, and ordered 87% of clearly different pairs rightly. Its charge transition levels missed 12 by 0.29 eV (15%), the screened hybrid's by 0.27 (14%), and both ordered only 55% rightly. HSE06 had the measured type of doping in 24 of 26 cases, and the site, shape or spin in 10 of 14, some of them measured on thicker crystals, and two hosts' ionisation energies missed by 3% on average. Before doubtful measurements were set aside those were 25 of 29, 10 of 15 and, for three hosts, 6%. No formation energy was checked against a measurement. In r²SCAN+rVV10, and mostly in Mo and W dichalcogenides, a cell about twice as large moved formation energies and levels by 0.02 eV on average (under 1% of the mean energy or gap), though a shallow carrier's can move by 0.2. In that functional VASP repeated 49 formation energies to 0.02 eV on average (0.7% of their mean size), and 99 levels to under 0.01 eV (0.3% of the gap). In 59 cases from across this kind, a search with three times the starts found an HSE06 state that was over 0.1 eV lower (4% of a typical gap) at 10 of 195 charges, by up to 0.85 eV, though at none in a Mo or W dichalcogenide.", "definitions": "A defect counts as named while its guests stay near their sites and no other atom leaves its own by most of a bond. Other defects of the same atoms, such as swaps, weren't searched in full. Charge transition levels are thermodynamic, between the lowest shapes and spins found at each charge, and include the weakly screened energy of charging a sheet in vacuum. Of the band gaps, only the screened hybrid's and G₀W₀'s have that energy too, so a level just beyond another method's edge (a negative depth) can be inside a free sheet's gap. The screened hybrid's depths can be a few tenths of an eV too large, as its gap is mostly wider than G₀W₀'s and lacks spin–orbit coupling. A substrate or a dielectric would narrow the gap, and make donors and acceptors shallower. A carrier spreads over the cell if its mean weight on the outer half of the atoms is over 60% of that on all. A charge that is only such a carrier isn't counted, and a method that doesn't hold a charge has no value for its levels. A defect that is positive at mid-gap acts as a donor, and one that is negative as an acceptor, while a neutral one may still be a deep trap. There two charges are given where a level lies within 0.1 eV, and a neutral defect's spread carrier counts as given up. The screening length is 2π times the in-plane polarisability. One-electron levels are Kohn–Sham eigenvalues above that method's valence band, aligned by the far atoms with no charge correction. They're among the ten bands on either side of the last filled one, less those that spread over the cell. Without spin or spin–orbit coupling each holds two electrons. HSE06's solid reservoirs have r²SCAN+rVV10's cells, which are scaled to its own minimum unless they hold layers, chains or molecules. In a limit that is rich in one of the host's elements, the monolayer sets the other's, and no further compound is considered. A method in which the monolayer is unstable against its elements has no such limits. Heights count from the bent sheet, and nearest atoms are in Å from the defect's middle, with z along the normal. Moments are Hirshfeld's. A small v is a vacancy.", "notes": ["Sb_ad(0) is counted, in r²SCAN+rVV10 and the runs that start from it, with another shape. There: One Sb lies 3.15 Å beyond the sheet's outer plane of atoms, in a hollow, with 3 Se at 3.68 Å. No covalent bond's length joins the Sb to the sheet.", "At the charge +2, HSE06 didn't hold a further hole at the defect.", "At the charge -2, r²SCAN+rVV10 didn't hold a further electron at the defect.", "In the screened hybrid the charge -1 is stable over less than 0.15 eV, which is within the method's error."], "host_values": {"lattice_constants_Å": {"HSE06": [3.287], "r²SCAN+rVV10": [3.299], "rev-vdW-DF2": [3.304]}, "bonds_in_HSE06_Å": {"W–Se": [2.52]}, "band_gap_eV": {"HSE06": 2.08, "screened hybrid": 2.58, "r²SCAN+rVV10": 1.7, "rev-vdW-DF2": 1.6, "r²SCAN+rVV10 with spin–orbit coupling": 1.41, "G₀W₀ from r²SCAN, on HSE06's structure": 2.35}, "valence_band_from_the_vacuum_eV": {"HSE06": -5.47, "screened hybrid": -5.77, "r²SCAN+rVV10": -5.34, "rev-vdW-DF2": -5.31, "r²SCAN+rVV10 with spin–orbit coupling": -5.09}, "static_screening_length_in_r²SCAN+rVV10_Å": 44.1, "formation_energy_eV_per_formula_unit": {"HSE06": -1.94, "r²SCAN+rVV10": -1.62, "rev-vdW-DF2": -1.48}}, "formation_energy_when_neutral_eV": {"caution": "Some of these results are doubtful; see the notes after them.", "from solid Sb (R-3m)": {"HSE06": 2.46, "r²SCAN+rVV10": 2.54, "rev-vdW-DF2": 2.62}, "notes_on_the_results": {"caution": ["At the charge 0, r²SCAN+rVV10 has another shape or spin than HSE06, and rev-vdW-DF2 starts from that."]}}, "energy_released_as_the_free_neutral_atom_joins_the_sheet_eV": {"HSE06": 0.04, "r²SCAN+rVV10": 0.25, "rev-vdW-DF2": 0.3}, "charge_with_the_Fermi_level_at_mid_gap": {"HSE06": "0", "screened hybrid": "0", "r²SCAN+rVV10": "0", "rev-vdW-DF2": "0"}, "charges_stable_within_the_gap": {"HSE06": [1, 0], "screened hybrid": [1, 0, -1]}, "charge_transition_levels": [{"transition": "(+1/0)", "caution": "Some of these results are doubtful; see the notes after them.", "from_the_vacuum_eV": {"HSE06": -5.32, "screened hybrid": -5.31, "r²SCAN+rVV10": -5.24, "rev-vdW-DF2": -5.23, "r²SCAN+rVV10 with spin–orbit coupling": -5.27}, "above_the_valence_band_eV": {"HSE06": 0.16, "screened hybrid": 0.45, "r²SCAN+rVV10": 0.1, "rev-vdW-DF2": 0.09, "r²SCAN+rVV10 with spin–orbit coupling": -0.18}, "below_the_conduction_band_eV": {"HSE06": 1.92, "screened hybrid": 2.12, "r²SCAN+rVV10": 1.6, "rev-vdW-DF2": 1.51, "r²SCAN+rVV10 with spin–orbit coupling": 1.59}, "notes_on_the_results": {"caution": ["At the charge 0, r²SCAN+rVV10 has another shape or spin than HSE06, and rev-vdW-DF2 starts from that."]}}, {"transition": "(0/-1)", "caution": "Some of these results are doubtful; see the notes after them.", "from_the_vacuum_eV": {"HSE06": -3.19, "screened hybrid": -3.29, "r²SCAN+rVV10": -3.46, "rev-vdW-DF2": -3.86, "r²SCAN+rVV10 with spin–orbit coupling": -3.5}, "above_the_valence_band_eV": {"HSE06": 2.29, "screened hybrid": 2.48, "r²SCAN+rVV10": 1.88, "rev-vdW-DF2": 1.45, "r²SCAN+rVV10 with spin–orbit coupling": 1.58}, "below_the_conduction_band_eV": {"HSE06": -0.21, "screened hybrid": 0.1, "r²SCAN+rVV10": -0.18, "rev-vdW-DF2": 0.14, "r²SCAN+rVV10 with spin–orbit coupling": -0.17}, "notes_on_the_results": {"caution": ["At the charge 0, r²SCAN+rVV10 has another shape or spin than HSE06, and rev-vdW-DF2 starts from that."]}}], "agreement_of_the_methods": "HSE06, r²SCAN+rVV10 and rev-vdW-DF2 agree on the sign of the formation energy from the elements, and span 0.16 eV, or 6% of the largest. HSE06, screened hybrid, r²SCAN+rVV10 and rev-vdW-DF2 agree on its charge at mid-gap. From the vacuum, the 4 functionals' (+1/0) levels span 0.09 eV, or 4% of HSE06's gap. From the vacuum, the 4 functionals' (0/-1) levels span 0.67 eV, or 32% of HSE06's gap.", "states": [{"charge": 1, "method": "HSE06", "net_spin_μB": 2, "structure": "One Sb lies 2.52 Å beyond the sheet's outer plane of atoms, in line with a site of Se along the normal, with 1 Se at 2.60 Å.", "largest_moments_μB": ["Sb 1.75"], "Bader_charges_e": ["Sb +0.53"], "one_electron_levels_in_the_gap_eV": {"HSE06": ["1.39: up, empty, 43% on Sb, 31% on Se, 26% on W", "0.89 (×2): down, empty, 73% on Sb, 16% on Se, 11% on W", "1.77: down, empty, 35% on Sb, 33% on Se, 32% on W"], "r²SCAN+rVV10 with spin–orbit coupling": ["0.16: empty", "0.54: empty", "0.91: empty", "1.20: empty"]}, "charge_correction_eV": 0.89, "nearest_atoms": ["Sb 0.00 0.00 4.19", "Se 0.00 0.02 1.59", "Se 1.65 -2.85 1.68", "Se -1.66 -2.85 1.68", "Se 3.31 0.01 1.68", "Se -3.31 0.01 1.68", "Se 1.65 2.88 1.68", "Se -1.66 2.88 1.68"]}, {"charge": 0, "method": "HSE06", "net_spin_μB": 3, "structure": "One Sb lies 3.58 Å beyond the sheet's outer plane of atoms, in a hollow, with 3 Se at 4.05 Å. No covalent bond's length joins the Sb to the sheet.", "largest_moments_μB": ["Sb 2.84"], "Bader_charges_e": ["Sb +0.03"], "one_electron_levels_in_the_gap_eV": {"HSE06": [], "r²SCAN+rVV10 with spin–orbit coupling": []}, "nearest_atoms": ["Sb 0.00 0.00 5.24", "Se 1.65 0.94 1.66", "Se -1.65 0.94 1.66", "Se 0.00 -1.91 1.66", "Se 0.00 3.79 1.66", "Se 3.29 -1.90 1.66", "Se -3.29 -1.90 1.66"], "next_states_found": [{"higher_by_eV": {"HSE06": 0.32}, "net_spin_μB": 1, "structure": "One Sb lies 2.52 Å beyond the sheet's outer plane of atoms, in line with a site of Se along the normal, with 1 Se at 2.56 Å."}]}, {"charge": -1, "method": "HSE06", "net_spin_μB": 0, "structure": "One Sb lies 2.46 Å beyond the sheet's outer plane of atoms, in line with a site of Se along the normal, with 1 Se at 2.47 Å.", "Bader_charges_e": ["Sb -0.18"], "one_electron_levels_in_the_gap_eV": {"HSE06": ["1.30 (×2): filled, 62% on Sb, 20% on Se, 17% on W"], "r²SCAN+rVV10 with spin–orbit coupling": ["0.76 (×2): filled", "1.01 (×2): filled"]}, "charge_correction_eV": 0.88, "nearest_atoms": ["Sb 0.00 0.00 4.10", "Se -0.01 0.01 1.63", "Se 1.62 -2.82 1.66", "Se 3.26 0.01 1.66", "Se -1.63 -2.82 1.66", "Se 1.63 2.83 1.66", "Se -3.27 0.02 1.66", "Se -1.65 2.83 1.66"], "next_states_found": [{"higher_by_eV": {"HSE06": 0.07}, "net_spin_μB": 2, "structure": "One Sb lies 2.88 Å beyond the sheet's outer plane of atoms, in a hollow, with 3 Se at 3.41 Å."}]}], "lowest_neutral_shapes_of_the_search": [{"method": "r²SCAN+rVV10, roughly, in the small cell", "above_the_lowest_eV": 0.0, "net_spin_μB": 3, "structure": "One Sb lies 3.13 Å beyond the sheet's outer plane of atoms, in a hollow, with 3 Se at 3.65 and 3.67 (×2) Å. No covalent bond's length joins the Sb to the sheet."}, {"method": "r²SCAN+rVV10, roughly, in the small cell", "above_the_lowest_eV": 0.19, "net_spin_μB": 1, "structure": "One Sb lies 2.49 Å beyond the sheet's outer plane of atoms, in line with a site of Se along the normal, with 1 Se at 2.54 Å."}, {"method": "r²SCAN+rVV10, roughly, in the small cell", "above_the_lowest_eV": 0.43, "net_spin_μB": 1, "structure": "One Sb lies 2.80 Å beyond the sheet's outer plane of atoms, in a hollow, with 3 Se at 3.37 and 3.39 (×2) Å."}], "run_times": ["r²SCAN+rVV10 single point in our DFT code (48 atoms): 18 s on 4 vCPUs (AMD EPYC).", "r²SCAN+rVV10 rough relaxations of the search, up to eight in turn, in our DFT code, 20 runs (49 atoms): 58 to 6,723 s each on 4 vCPUs (AMD EPYC, Intel Xeon).", "relaxations with a learned potential, and not DFT (49 atoms): 9 s on one shared H100.", "relaxations with the learned potential PET-MAD, and not DFT (49 atoms): 62 s on 16 vCPUs (Intel Xeon).", "r²SCAN+rVV10 single point in our DFT code, 5 runs (108 to 109 atoms): 36 to 126 s each on 16 vCPUs (AMD EPYC).", "r²SCAN+rVV10 relaxation in our DFT code, 12 runs (109 atoms): 58 to 434 s each on 16 vCPUs (AMD EPYC, Intel Xeon).", "HSE06 single point in our DFT code (108 atoms): 14 s on one H200.", "HSE06 relaxation in our DFT code, 4 runs (109 atoms): 12 to 29 s each on one H100.", "HSE06 relaxation in our DFT code, 5 runs (109 atoms): 17 to 39 s each on one H200.", "HSE06 search for a lower electronic state in our DFT code, 2 runs (109 atoms): 33 to 39 s each on one H100.", "r²SCAN+rVV10 search for a lower electronic state in our DFT code, 3 runs (109 atoms): 277 to 483 s each on 16 vCPUs (AMD EPYC).", "screened hybrid single point in our DFT code (108 atoms): 24 s on one H100.", "screened hybrid single point with a search for a lower electronic state in our DFT code (109 atoms): 100 s on one H200.", "rev-vdW-DF2 single point in our DFT code (108 atoms): 27 s on 16 vCPUs (AMD EPYC).", "rev-vdW-DF2 relaxation with a search for a lower electronic state in our DFT code, 3 runs (109 atoms): 105 to 214 s each on 16 vCPUs (AMD EPYC).", "r²SCAN+rVV10 spin–orbit single point in our DFT code (108 atoms): 14 s on one H100.", "r²SCAN+rVV10 spin–orbit single point with a search for a lower electronic state in our DFT code (109 atoms): 39 s on one H200.", "screened hybrid single point with a search for a lower electronic state in our DFT code, 2 runs (109 atoms): 51 to 96 s each on one H100.", "r²SCAN+rVV10 spin–orbit single point with a search for a lower electronic state in our DFT code, 2 runs (109 atoms): 28 to 33 s each on one H100.", "HSE06 search for a lower electronic state in our DFT code (109 atoms): 62 s on one H200.", "HSE06 search for a lower electronic state in our DFT code (109 atoms): 833 s on 32 vCPUs (AMD EPYC)."]}